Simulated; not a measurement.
{"formula": "Sr2Au3Al4Sn", "space_group": "P-4m2", "property": "electric field gradients and quadrupole couplings", "method": {"name": "r²SCAN", "program": "dft", "known_error": "These runs use's own PAW data, which differ from the ground state's."}, "notes": ["The gradients are for atoms at rest. Vzz is the tensor's principal value of largest size. A coupling is the size of eQVzz/h, for the isotope's tabulated quadrupole moment Q (Stone, IAEA, INDC(NDS)-0833, 2021). A site's number counts its element's sites in the structure's order.", "Spin–orbit coupling is left out, which can move the gradients at and beside Au and Sn. In our tests it moved some heavy elements' by next to nothing, and Bi's in Bi₂Se₃ by over half."], "caution": "Some of these results are doubtful; see the notes after them.", "values": {"sites": {"Sr": {"Vzz_1e21_V_per_m2": 3.11, "asymmetry": 0.53, "isotope": "87Sr", "quadrupole_coupling_size_MHz": 23.0, "highest_NQR_line_MHz": 3.74}, "Au1": {"Vzz_1e21_V_per_m2": -14.7, "asymmetry": 0.0, "Vzz_axis": "along c", "isotope": "197Au", "quadrupole_coupling_size_MHz": 195, "highest_NQR_line_MHz": 97.4}, "Au2": {"Vzz_1e21_V_per_m2": 1.53, "asymmetry": 0.33, "Vzz_axis": "at right angles to c", "isotope": "197Au", "quadrupole_coupling_size_MHz": 20.3, "highest_NQR_line_MHz": 10.3}, "Al1": {"Vzz_1e21_V_per_m2": -0.35, "asymmetry": 0.0, "isotope": "27Al", "quadrupole_coupling_size_MHz": 1.25, "highest_NQR_line_MHz": 0.375}, "Al2": {"Vzz_1e21_V_per_m2": -0.09, "asymmetry": 0.0, "isotope": "27Al", "quadrupole_coupling_size_MHz": 0.319, "highest_NQR_line_MHz": 0.096}, "Al3": {"Vzz_1e21_V_per_m2": -0.94, "asymmetry": 0.29, "isotope": "27Al", "quadrupole_coupling_size_MHz": 3.33, "highest_NQR_line_MHz": 0.982}, "Sn": {"Vzz_1e21_V_per_m2": -17.6, "asymmetry": 0.0}}}, "structure": {"cell": {"a": 4.478, "c": 10.937}, "sites": [["Sr", "2g", 0, 0.5, 0.2563], ["Au", "1a", 0, 0, 0], ["Au", "2g", 0, 0.5, 0.6229], ["Al", "1c", 0.5, 0.5, 0.5], ["Al", "1d", 0, 0, 0.5], ["Al", "2g", 0, 0.5, 0.8537], ["Sn", "1b", 0.5, 0.5, 0]], "relaxed_in": "r²SCAN", "starting_structure": "a calculated one from the Alexandria database"}, "ground_state": {"method": "r²SCAN", "program": "dft", "energy_above_hull_meV_per_atom": 42, "magnetic_order": "none"}, "notes_on_the_results": {"notes": ["At Au2, a coarser mesh of k-points changes the gradient by 9%.", "By Löwdin's projections in the DFT code, Au1's d orbitals hold 9.62 electrons, and dxy + dx²−y² − (dxz + dyz)/2 − dz² is +0.02, with z along the axis of Vzz; Au2's d orbitals hold 9.55 electrons, and dxy + dx²−y² − (dxz + dyz)/2 − dz² is 0.00, with z along the axis of Vzz. These counts move charge from anions to cations, so they compare only between sites with like neighbours, and to about 0.03 electron. A positive imbalance makes Vzz more positive, but uneven p orbitals, which aren't counted, often outweigh it.", "The gradient at Au1 and Au2 is less sure than the known error says. Those of linear gold(I) were 11 to 38% too small, and those of square-planar gold(III) up to 1.9 mm/s off, most of all where the measured one is near zero.", "At Sr, Al1, Al2, Al3 and Sn, a coarser mesh of k-points may change the gradient by up to a quarter, or by 0.04 × 10²¹ V/m² where it is small."]}, "run_times": {"this_property": ["r²SCAN single point with electric field gradients (10 atoms, 1,800 k-points): 2.8 min on 4 vCPUs (Intel Xeon).", "r²SCAN single point with electric field gradients on a coarser k-mesh as a check (10 atoms, 784 k-points): 38 s on 4 vCPUs (Intel Xeon).", "r²SCAN single point (10 atoms, 384 k-points): 28 s on 4 vCPUs (AMD EPYC).", "Together these used 15 vCPU-minutes."]}}